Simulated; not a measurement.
{"formula": "MnScO3", "space_group": "P2_1/c", "property": "dielectric response", "method": {"name": "r²SCAN+U (U = 1.7 eV on Mn) finite displacements for the vibrations and the Born charges, by forces and Berry phases, and HSE06 perturbation theory for the electronic permittivity, at 0 K, in its magnetic order", "program": "dft", "known_error": "In our tests of this method on magnetic insulators in which HSE06 gave a value, most of them with a U, the electronic permittivity was typically 5% from the measured one (12 crystals, whose mean errors reached 10%), and the static one typically 7% (15, many measured at room temperature, whose mean errors reached 21%)."}, "notes": ["Perturbation theory here doesn't take r²SCAN with spin, so the electronic permittivity is HSE06's, on the same structure.", "The indices and the reflectance, at normal incidence, hold well below the gap and above the vibrations, and the polarisability is by Clausius and Mossotti's relation. A single permittivity is a mean over directions, and the single index and the reflectance follow from the mean electronic permittivity. The principal indices are listed lowest first, and the birefringence is their spread.", "Tensors have x along a and y in the plane of a and b, and a Born tensor is that of the atom at its site's listed position, with a row for each direction of the field. An element's sites are numbered in the structure's order.", "The listed frequencies are harmonic, at Γ and transverse, with each degenerate set given once. Stability away from Γ wasn't calculated.", "The remaining notes are on the crystal's structure and ground state.", "A real form can lie above another if it is made at high pressure or temperature. DFT can also misrank two forms, as r²SCAN puts rutile above anatase, and hcp Co above bcc.", "In our tests on oxides, the gap in r²SCAN with a U missed measured ones by 0.5 eV on average, and was about as often too wide as too narrow.", "r²SCAN+U can choose the wrong magnetic order, or give one to a crystal that really has none."], "caution": "Some of these results are doubtful; see the notes after them.", "structure": {"cell": {"a": 5.058, "b": 5.372, "c": 8.958, "beta": 120.02}, "sites": [["Mn", "2a", 0, 0, 0], ["Mn", "2d", 0.5, 0, 0.5], ["Sc", "4e", 0.205, 0.0726, 0.73], ["O", "4e", 0.1299, 0.1879, 0.4485], ["O", "4e", 0.197, 0.6804, 0.4016], ["O", "4e", 0.4239, 0.0758, 0.2732]], "relaxed_in": "r²SCAN+U (U = 1.7 eV on Mn)", "starting_structure": "a calculated one from the Materials Project"}, "values": {"static_permittivity": 24.7, "electronic_permittivity": 5.01, "ionic_permittivity": 19.7, "refractive_index": 2.24, "principal_refractive_indices": [2.13, 2.264, 2.32], "birefringence": 0.19, "reflectance_below_the_gap": 0.146, "electronic_polarisability_Å3_per_formula_unit": 7.2, "static_permittivity_tensor": [[21.1, 0, -9.7], [0, 18.9, 0], [-9.7, 0, 34.1]], "electronic_permittivity_tensor": [[5.1, 0, -0.4], [0, 5.13, 0], [-0.4, 0, 4.82]], "born_charges_e": [{"site": "Mn1", "mean": 3.27, "tensor": [[3.16, 0.55, -0.86], [-0.06, 3.51, 0.29], [-0.57, 0.43, 3.13]]}, {"site": "Mn2", "mean": 3.36, "tensor": [[3.6, 0.06, -0.26], [0, 3.05, -0.28], [-0.53, -0.3, 3.44]]}, {"site": "Sc", "mean": 3.91, "tensor": [[4.05, 0.43, -0.33], [0.07, 4.13, -0.01], [-0.19, 0.31, 3.54]]}, {"site": "O1", "mean": -2.35, "tensor": [[-2.29, 0.64, 0.12], [0.49, -2.8, -0.38], [-0.03, -0.25, -1.97]]}, {"site": "O2", "mean": -2.41, "tensor": [[-2.61, 0.04, 0.61], [-0.29, -2.51, 0.08], [0.36, -0.17, -2.12]]}, {"site": "O3", "mean": -2.46, "tensor": [[-2.54, 0.42, 0.16], [0.56, -2.1, 0.26], [0.41, 0.41, -2.73]]}], "infrared_active_frequencies_cm-1": [100, 119, 143, 155, 177, 183, 193, 228, 236, 253, 262, 287, 298, 304, 316, 347, 360, 373, 373, 394, 402, 442, 461, 476, 487, 521, 527, 557, 574, 592, 595, 617, 628], "permittivity_that_each_adds": [7.76, 0.71, 0.46, 0.39, 0.28, 0.46, 0.0, 0.06, 1.13, 0.07, 0.89, 0.31, 0.07, 1.55, 1.02, 0.16, 0.12, 0.15, 0.06, 0.38, 0.0, 0.05, 0.39, 1.22, 0.97, 0.05, 0.5, 0.09, 0.05, 0.14, 0.06, 0.16, 0.0], "other_optical_frequencies_cm-1": [131, 187, 191, 207, 235, 265, 292, 312, 328, 342, 364, 372, 393, 404, 445, 452, 480, 513, 527, 540, 589, 611, 620, 634], "highest_polar_longitudinal_frequency_cm-1": 766}, "ground_state": {"method": "r²SCAN+U", "program": "dft", "energy_above_hull_meV_per_atom": 51, "magnetic_order": "ferromagnetic", "kind_of_order_is_decided_in_this_method": false}, "notes_on_the_results": {"notes": ["Of the 19.7 that the ions add to the mean permittivity, 7.76 comes from the vibration at 100 cm⁻¹ (kinetic energy 53% O, 30% Mn and 18% Sc). The polar vibrations' mean frequency, weighted by what each adds and taken over inverse squares, is 142 cm⁻¹.", "The lowest optical vibration's kinetic energy is 53% O, 30% Mn and 18% Sc, and the highest one's 96% O.", "Where the gap without exact exchange is narrow or closed, as it is here, HSE06's electronic permittivity can be far off.", "The structure's symmetry forbids piezoelectricity.", "For comparison, the crystal was relaxed again and calculated wholly in PBEsol, with a U of 3.9 eV on Mn. Its volume there is 0.4% smaller. That gives a mean electronic permittivity of 6.63 and a static one of 29.0, with the lowest vibration at 88 cm⁻¹. That relaxation, and any run in PBEsol with phonons or Berry phases, count in this record's times, but not in its values.", "The remaining notes are on the crystal's structure and ground state.", "The crystal lies 51 meV per atom above another structure of this formula, one from the Materials Project in space group P6_3cm.", "The magnetic order is undecided, since the lowest states are too close to rank with confidence.", "The gap depends on the order: in r²SCAN+U and on the same k-points, another state, with opposed spins and no net moment, has a gap that is 0.35 eV wider."]}, "run_times": {"this_property": ["r²SCAN+U finite-difference Γ-point phonons with their ground state (20 atoms, 120 k-points, spin-polarised): 21 min on 16 vCPUs (AMD EPYC).", "r²SCAN+U single point with Berry-phase polarisation, 31 runs (20 atoms, 280 k-points, spin-polarised): 2.7 to 6.8 min each on 16 vCPUs (AMD EPYC), summing to 2.1 h.", "HSE06 single point (20 atoms, 40 k-points, spin-polarised): 3.0 min on 16 vCPUs (AMD EPYC).", "HSE06 DFPT permittivity and Born charges with their ground state (20 atoms, 40 k-points, spin-polarised): 13 min on 32 vCPUs (AMD EPYC).", "PBEsol+U single point, 4 runs (20 atoms, spin-polarised): from 12 s (24 k-points, light settings) to 23 s (48 k-points) on 4 vCPUs (AMD EPYC), summing to 71 s.", "PBEsol+U single point (20 atoms, 200 k-points, spin-polarised): 19 s on 16 vCPUs (AMD EPYC).", "PBEsol+U search for the lowest filling of the orbitals, 2 runs (20 atoms, 12 k-points, spin-polarised, light settings): 8 to 15 s each on 4 vCPUs (AMD EPYC).", "PBEsol+U relaxation (20 atoms, 48 k-points, spin-polarised, 6 steps): 38 s on 16 vCPUs (AMD EPYC).", "PBEsol+U single point with band energies, 3 runs (20 atoms, 200 k-points, spin-polarised): from 15 s (bands at 15 k-points) to 28 s (bands at 203 k-points) on 16 vCPUs (AMD EPYC), summing to 59 s.", "PBEsol+U DFPT Γ-point phonons, permittivity and Born charges with their ground state (20 atoms, 120 k-points, 480-point k-mesh for the field's response in a reduced basis, spin-polarised): 34 min on 16 vCPUs (AMD EPYC).", "Together these used 57 vCPU-hours."]}}